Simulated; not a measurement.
{"formula": "Ba2CuF7", "space_group": "C2/c", "property": "large polarons", "method": {"name": "r²SCAN, by Fröhlich's model and Feynman's solution of it, from the band masses, the Born charges and the vibrations at Γ", "program": "dft", "known_error": "In our tests on six simple semiconductors and halides, the electrons' coupling lay within 20% of the value that follows from measurements in five (listed by Devreese, arXiv:cond-mat/0004497) and was half of it in CuCl (whose measured phonon we took from memory), and holes, edges of d or f bands and compounds of Pb, Bi or Po weren't tested."}, "notes": ["Masses are in electron masses, at the polar phonons' energy from each band edge, and α is the Fröhlich coupling. The model leaves out short-range forces, which can trap a carrier whatever its α.", "Here k is in the reciprocal vectors of the cell that is given.", "The remaining notes are on the crystal's structure and ground state.", "In our tests on oxides and fluorides of Cu or Ag that is beyond divalent, the gap in r²SCAN was typically 45 to 65% narrower than HSE06's, which may itself be too wide."], "caution": "Some of these results are doubtful; see the notes after them.", "structure": {"cell": {"a": 12.308, "b": 8.178, "c": 8.421, "beta": 131.87}, "sites": [["Ba", "8f", 0.1698, 0.0886, 0.0845], ["Cu", "4e", 0, 0.3724, 0.25], ["F", "4e", 0, 0.1081, 0.25], ["F", "8f", 0.0814, 0.3783, 0.14], ["F", "8f", 0.1308, 0.1762, 0.7474], ["F", "8f", 0.1779, 0.3977, 0.4998]], "relaxed_in": "r²SCAN", "starting_structure": "a calculated one from the Alexandria database"}, "values": {"electron_frohlich_coupling": null, "electron_polaron_binding_meV": null, "electron_polaron_mass_m_e": null, "hole_frohlich_coupling": 25.7, "hole_polaron_binding_meV": null, "hole_polaron_mass_m_e": null, "mean_longitudinal_polar_phonon_meV": 29}, "ground_state": {"method": "r²SCAN", "program": "dft", "energy_above_hull_meV_per_atom": 121, "magnetic_order": "none"}, "notes_on_the_results": {"notes": ["ε∞ is 2.79 and ε₀ is 11.8, and 1/ε∞ − 1/ε₀, as a mean over directions, is 0.269. The longitudinal polar modes that screen most lie between 12 and 44 meV. One mean stands for them only roughly.", "Electrons, at the zone-boundary point k = (1, 0, 0): their bands are flat in some direction, so they have no mass, and the model doesn't apply.", "Holes, at Γ: the conductivity mass is 13, and α uses ⟨√m⟩² = 17. Summed over the polar modes, α is 25.74, and with a mean phonon of 29 meV the length √(ħ/2mω) is 2.7 Å. The polaron is bound by 2140 meV, and its mass is 140000. By direction and band, the masses run from about 7.6 to 28 or more, so one mass stands for them only roughly. The polaron's binding and mass count as no value, since so strongly coupled a carrier may well trap itself and hop, which a large polaron's model doesn't describe.", "With so narrow a calculated gap, ε∞ and a light band's mass can be far off, and the polarons' values with them."]}, "run_times": {"this_property": ["r²SCAN DFPT Γ-point phonons, permittivity and Born charges with their ground state (20 atoms, 72 k-points, further k-points of its own for the field's response): 48 s on 16 vCPUs (AMD EPYC).", "r²SCAN single point with band energies, 2 runs (20 atoms, 3×3×3 k-mesh, bands at 105 k-points): 11 to 25 s each on 16 vCPUs (Intel Xeon).", "Together these used 22 vCPU-minutes."]}}